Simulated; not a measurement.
{"material": "amorphous SiO₂/largely crystalline HfO₂ with an oxide layer of 50% Ga and 50% Tc", "family": "dipole layers between amorphous silica and largely crystalline hafnia", "design": {"dopant": "Ga", "codopant": "Tc", "share": 50}, "added_cations_1e14_per_cm2": {"Ga": 3.63, "Tc": 3.63}, "method": "Learned potentials made this structure. NEP89 quenched the two films, and PET-MAD relaxed them, and then, with every mass set to 25 u, melted the middle of the stack at 5000 K, held it at 3200 K for 4.5 ps, cooled it to 1400 K in 9 ps and then to 100 K, and relaxed it. r²SCAN at 500 eV (PAW, Γ point, dipole correction) then relaxed it for up to 12 steps, towards 0.12 eV/Å. Atoms tagged 0 stayed where the potentials put them, and those tagged 2 moved as one body. The undoped stacks' and crystalline oxides' values were calculated beforehand in the DFT code, with the same PAW files. A threshold shift is the vacuum step of a blank, which is the same stack with a layer of HfO₂, less this stack's. In trials with Tc alone, no chain of bonds joined the silica to the hafnia in 8 of 11 cells. The shift of such a cell is that of two separate faces with the oxide between them, and not of a bonded gate stack.", "check_against_measurements": "This method missed its check: for six elements, differences between mean shifts were 0.32 V off, where 0.25 was allowed and predicting no change gives 0.44. That supports a large change's direction, and not its size. The other quantities are unchecked. No measured shift was compared for Ga. No measured shift was compared for Tc.", "limits": "There is no silicon channel, gate metal or fixed charge, and the layer was put at the interface by hand. The potentials have no explicit long-range electrostatics. PET-MAD's energies favour large dipoles more than r²SCAN's do, so it probably exaggerates differences between layers. The slab's free faces can set its gap. The melt's height is fixed by an assumed volume for each oxide, which the added thickness mostly repeats.", "note": "This is one small glass. Its step scatters from glass to glass by 0.6 to 1.2 V, depending on the layer, so only the mean of many is a prediction. A state's shares are as the DFT code divides it among the atoms, and another division would give other shares.", "zero_of_the_shifts": "The blank only adds HfO₂ to HfO₂, which should shift nothing, yet its vacuum step lies 0.26 ± 0.05 V from that of the stack with no layer, for an unknown cause. So the zero of these shifts is unsure by about that much, and those from the blank were mostly more negative than the measured ones. This layer's mean shift is negative from the blank and positive from the stack with no layer, so the calculation doesn't show which way it moves a threshold.", "threshold_shift_of_all_cells_V": {"mean": -0.066, "standard_error": 0.079, "cells": 108, "mean_from_the_stack_with_no_layer": 0.228}, "r2SCAN": {"vacuum_step_hafnia_less_silica_eV": -1.582, "slab_gap_eV": 1.505, "highest_filled_state_shares": {"O": 0.95, "Si": 0.0, "Hf": 0.04, "Ga": 0.0, "Tc": 0.0}, "lowest_empty_state_shares": {"O": 0.5, "Si": 0.01, "Hf": 0.0, "Ga": 0.01, "Tc": 0.48}, "threshold_shift_V": -0.324, "largest_force_left_eV_per_angstrom": 0.079, "dopants": {"Ga": {"effective_coordination_number": 3.54, "oxygen_bond_angstrom": 1.811, "share_of_its_oxygens_on_Si": 0.31, "share_of_its_oxygens_on_Hf": 0.54}, "Tc": {"effective_coordination_number": 3.86, "oxygen_bond_angstrom": 1.718, "share_of_its_oxygens_on_Si": 0.12, "share_of_its_oxygens_on_Hf": 0.38}}, "Si_O_Si_bridges": 45, "oxygens_on_one_Si": 6, "O_O_bonds": 0}, "structure_from_the_learned_potentials": {"cell_angstrom": [10.5, 10.5, 31.0], "elements": "O O O O O Si O Si O O O O Si O Si O Si O Si O O O O Si O Si Si Si O Si O O O Si O Si Si O Si Si O O Si O O Si O Si O O O O O O O Si Si O O O O Si O O O O O O Si O O Si O Hf O O O O Hf Hf O O Hf O O Hf O O Hf O Hf O O O O O Hf O Hf O O O O O O O Hf O O O Hf Hf Hf O O Hf O Hf Hf O O O Hf Hf Hf O O O O O O Hf Hf Hf O O Hf O O O O O O Hf Ga Ga O O O O O O O O Ga O O Tc O O O O O O Tc O O O Ga Tc Tc O", "tags": "0001011101010110011000000001011011100000001011011100110001011111101111011222212112112211212122221211222212212112211212122211112221121112111112121111111111111111111111111111", "positions_angstrom": [[1.98, 3.914, 8.246], [7.871, 2.614, 8.364], [5.545, 5.747, 6.868], [5.246, 7.948, 10.721], [4.013, 0.08, 6.288], [2.08, 1.172, 12.44], [3.887, 5.753, 10.399], [10.418, 5.355, 11.754], [9.98, 6.447, 5.486], [6.368, 10.25, 14.848], [4.756, 4.007, 8.636], [5.981, 1.236, 11.016], [0.583, 4.335, 8.976], [7.141, 9.609, 9.979], [3.372, 9.316, 12.186], [0.914, 9.46, 9.226], [7.845, 2.907, 6.749], [1.299, 2.051, 13.479], [2.064, 0.004, 9.824], [8.814, 4.104, 6.228], [8.344, 1.584, 5.914], [6.611, 7.559, 8.545], [1.002, 4.284, 5.833], [5.262, 9.753, 6.904], [1.362, 9.98, 6.712], [8.335, 0.04, 6.436], [10.143, 5.045, 6.327], [7.322, 0.324, 11.01], [5.351, 8.254, 6.281], [6.315, 6.316, 13.593], [2.225, 10.118, 13.0], [2.798, 0.661, 8.54], [0.652, 6.538, 12.716], [6.353, 9.441, 13.455], [5.889, 2.376, 13.429], [9.176, 7.733, 6.125], [5.084, 4.227, 7.066], [10.095, 8.07, 7.422], [2.203, 3.553, 6.658], [0.196, 9.522, 7.777], [6.27, 3.27, 6.498], [4.989, 9.603, 8.491], [5.12, 2.168, 12.039], [9.394, 0.018, 7.691], [8.63, 1.133, 10.478], [5.028, 4.629, 10.09], [2.123, 1.965, 6.353], [4.27, 6.888, 11.475], [7.452, 10.18, 12.491], [6.483, 5.378, 10.254], [6.756, 10.362, 6.775], [8.835, 9.25, 5.507], [3.619, 1.653, 12.285], [6.789, 7.874, 13.561], [10.26, 2.956, 9.149], [2.582, 0.539, 6.94], [6.294, 7.138, 6.998], [3.265, 9.79, 10.634], [7.734, 7.048, 6.317], [3.024, 7.733, 12.056], [8.21, 3.583, 10.826], [7.714, 5.059, 11.261], [7.277, 5.271, 12.813], [0.382, 7.828, 15.411], [1.442, 1.056, 10.917], [10.331, 5.324, 7.929], [4.953, 3.56, 11.262], [0.825, 4.994, 10.451], [8.773, 2.552, 9.707], [4.917, 6.219, 12.799], [3.7, 4.014, 6.25], [5.935, 8.692, 9.467], [9.869, 10.179, 16.533], [1.73, 7.219, 23.986], [5.228, 0.536, 25.514], [10.48, 0.85, 23.687], [5.227, 3.343, 25.451], [1.949, 9.818, 21.416], [8.731, 1.969, 23.981], [5.313, 0.854, 20.096], [3.514, 9.853, 16.616], [1.728, 0.536, 25.509], [3.549, 3.331, 21.428], [7.176, 7.904, 19.642], [5.232, 8.596, 25.46], [5.231, 7.22, 23.99], [5.248, 7.419, 21.916], [3.261, 7.288, 19.726], [3.481, 9.885, 25.085], [10.13, 2.578, 15.79], [10.482, 9.887, 25.083], [8.774, 2.52, 21.61], [3.48, 0.851, 23.693], [8.73, 5.784, 25.511], [5.225, 5.783, 25.513], [6.984, 8.628, 23.508], [10.381, 1.393, 17.338], [10.48, 6.103, 23.691], [8.623, 6.589, 19.599], [7.742, 5.225, 20.725], [1.728, 5.783, 25.507], [3.48, 6.103, 23.691], [1.726, 3.343, 25.446], [6.979, 6.104, 23.698], [7.257, 0.101, 20.746], [3.473, 3.373, 23.496], [10.477, 4.632, 25.076], [2.005, 7.84, 17.515], [10.48, 8.623, 23.505], [2.002, 4.607, 21.081], [0.118, 3.53, 21.199], [3.476, 4.633, 25.077], [5.229, 1.969, 23.984], [6.594, 2.56, 19.676], [9.302, 7.159, 17.676], [6.981, 9.886, 25.089], [5.251, 2.121, 21.906], [1.729, 1.968, 23.978], [6.812, 8.691, 21.364], [1.733, 8.594, 25.455], [8.728, 3.345, 25.45], [10.475, 3.374, 23.493], [1.596, 6.212, 19.94], [3.558, 8.463, 21.319], [0.102, 8.649, 17.5], [8.789, 7.762, 21.73], [6.978, 3.377, 23.498], [6.98, 0.854, 23.7], [8.732, 8.595, 25.463], [0.979, 10.376, 18.444], [2.003, 5.046, 18.184], [6.978, 4.634, 25.082], [6.721, 3.73, 21.308], [1.658, 0.823, 20.11], [10.25, 5.243, 20.165], [8.735, 0.537, 25.51], [0.108, 8.787, 21.441], [1.627, 2.164, 21.865], [0.146, 7.822, 19.64], [5.034, 9.83, 21.383], [4.854, 7.787, 17.588], [3.488, 8.627, 23.504], [10.112, 0.075, 20.78], [8.731, 7.222, 23.991], [6.352, 1.534, 14.926], [0.194, 3.232, 14.236], [3.442, 1.842, 20.019], [4.365, 3.554, 18.128], [6.856, 2.54, 16.266], [3.222, 4.105, 15.763], [1.966, 2.248, 17.412], [0.898, 5.034, 15.045], [9.048, 5.992, 11.141], [7.408, 5.615, 17.891], [6.921, 1.861, 17.911], [10.137, 4.172, 12.79], [2.795, 6.873, 14.625], [7.61, 6.443, 16.359], [4.963, 4.609, 21.142], [0.361, 2.376, 19.594], [4.832, 9.532, 12.853], [3.587, 9.786, 19.348], [5.752, 0.514, 18.233], [6.24, 5.899, 15.186], [1.16, 6.625, 14.46], [7.374, 8.093, 16.356], [8.684, 1.464, 18.447], [8.892, 5.949, 15.369], [8.683, 1.138, 20.302], [2.882, 3.741, 17.365], [3.522, 8.745, 17.867], [1.661, 7.305, 21.818]]}, "structure_after_r2SCAN": {"cell_angstrom": [10.5, 10.5, 31.0], "elements": "O O O O O Si O Si O O O O Si O Si O Si O Si O O O O Si O Si Si Si O Si O O O Si O Si Si O Si Si O O Si O O Si O Si O O O O O O O Si Si O O O O Si O O O O O O Si O O Si O Hf O O O O Hf Hf O O Hf O O Hf O O Hf O Hf O O O O O Hf O Hf O O O O O O O Hf O O O Hf Hf Hf O O Hf O Hf Hf O O O Hf Hf Hf O O O O O O Hf Hf Hf O O Hf O O O O O O Hf Ga Ga O O O O O O O O Ga O O Tc O O O O O O Tc O O O Ga Tc Tc O", "tags": "0001011101010110011000000001011011100000001011011100110001011111101111011222212112112211212122221211222212212112211212122211112221121112111112121111111111111111111111111111", "positions_angstrom": [[1.98, 3.914, 8.246], [7.871, 2.614, 8.364], [5.545, 5.747, 6.868], [5.267, 7.976, 10.722], [4.013, 0.08, 6.288], [2.095, 1.205, 12.396], [3.895, 5.786, 10.374], [10.41, 5.396, 11.68], [9.98, 6.447, 5.486], [6.408, 10.242, 14.82], [4.756, 4.007, 8.636], [5.986, 1.248, 10.938], [0.583, 4.335, 8.976], [7.166, 9.615, 9.951], [3.387, 9.354, 12.174], [0.914, 9.46, 9.226], [7.845, 2.907, 6.749], [1.336, 2.132, 13.414], [2.054, 0.006, 9.816], [8.814, 4.104, 6.228], [8.344, 1.584, 5.914], [6.611, 7.559, 8.545], [1.002, 4.284, 5.833], [5.262, 9.753, 6.904], [1.362, 9.98, 6.712], [8.335, 0.04, 6.436], [10.143, 5.045, 6.327], [7.33, 0.34, 10.97], [5.351, 8.254, 6.281], [6.325, 6.334, 13.529], [2.252, 10.168, 12.994], [2.798, 0.661, 8.54], [0.68, 6.573, 12.619], [6.371, 9.456, 13.418], [5.898, 2.346, 13.354], [9.176, 7.733, 6.125], [5.084, 4.227, 7.066], [10.095, 8.07, 7.422], [2.203, 3.553, 6.658], [0.196, 9.522, 7.777], [6.27, 3.27, 6.498], [4.989, 9.603, 8.491], [5.13, 2.182, 11.963], [9.394, 0.018, 7.691], [8.646, 1.152, 10.478], [5.036, 4.664, 10.068], [2.123, 1.965, 6.353], [4.275, 6.92, 11.453], [7.454, 10.214, 12.456], [6.494, 5.41, 10.182], [6.756, 10.362, 6.775], [8.835, 9.25, 5.507], [3.623, 1.681, 12.18], [6.8, 7.89, 13.483], [10.26, 2.956, 9.149], [2.582, 0.539, 6.94], [6.294, 7.138, 6.998], [3.262, 9.805, 10.622], [7.734, 7.048, 6.317], [3.038, 7.771, 12.042], [8.215, 3.609, 10.796], [7.721, 5.092, 11.188], [7.289, 5.308, 12.734], [0.38, 7.913, 15.208], [1.418, 1.054, 10.897], [10.331, 5.324, 7.929], [4.992, 3.607, 11.247], [0.855, 5.017, 10.425], [8.776, 2.562, 9.697], [4.909, 6.234, 12.775], [3.7, 4.014, 6.25], [5.95, 8.704, 9.455], [9.913, 10.238, 16.352], [1.841, 7.172, 23.723], [5.339, 0.489, 25.251], [10.591, 0.803, 23.424], [5.338, 3.296, 25.189], [2.066, 9.771, 21.161], [8.842, 1.922, 23.718], [5.421, 0.833, 19.839], [3.648, 10.038, 16.319], [1.839, 0.49, 25.246], [3.668, 3.319, 21.169], [7.319, 7.864, 19.383], [5.343, 8.55, 25.197], [5.342, 7.174, 23.727], [5.357, 7.376, 21.645], [3.333, 7.315, 19.421], [3.592, 9.838, 24.822], [10.104, 2.658, 15.681], [10.593, 9.84, 24.82], [8.91, 2.466, 21.366], [3.591, 0.804, 23.431], [8.842, 5.737, 25.248], [5.336, 5.736, 25.25], [7.095, 8.582, 23.246], [10.497, 1.442, 17.17], [10.591, 6.056, 23.429], [8.76, 6.541, 19.367], [7.915, 5.177, 20.532], [1.84, 5.736, 25.244], [3.591, 6.057, 23.428], [1.837, 3.297, 25.183], [7.09, 6.057, 23.435], [7.365, 0.056, 20.517], [3.584, 3.326, 23.233], [10.588, 4.586, 24.813], [2.115, 7.972, 17.156], [10.591, 8.577, 23.242], [2.114, 4.581, 20.839], [0.242, 3.492, 20.917], [3.587, 4.586, 24.815], [5.34, 1.922, 23.722], [6.712, 2.549, 19.458], [9.424, 7.149, 17.427], [7.092, 9.84, 24.827], [5.351, 2.082, 21.646], [1.84, 1.921, 23.715], [6.925, 8.639, 21.104], [1.844, 8.548, 25.192], [8.84, 3.298, 25.187], [10.586, 3.328, 23.23], [1.718, 6.19, 19.7], [3.674, 8.413, 21.049], [0.17, 8.706, 17.266], [8.911, 7.72, 21.472], [7.089, 3.331, 23.236], [7.091, 0.807, 23.437], [8.843, 8.549, 25.2], [1.141, 10.41, 18.169], [2.191, 5.082, 17.914], [7.089, 4.587, 24.82], [6.841, 3.711, 21.084], [1.815, 0.788, 19.871], [10.392, 5.186, 19.847], [8.846, 0.49, 25.248], [0.225, 8.752, 21.185], [1.744, 2.123, 21.597], [0.274, 7.802, 19.38], [5.142, 9.775, 21.079], [4.93, 7.915, 17.274], [3.6, 8.58, 23.241], [10.238, 0.034, 20.506], [8.842, 7.176, 23.728], [6.413, 1.524, 14.831], [0.172, 3.27, 14.133], [3.565, 1.86, 19.737], [4.515, 3.52, 17.809], [6.963, 2.612, 16.082], [3.416, 4.257, 15.468], [2.083, 2.352, 17.01], [0.947, 5.085, 14.974], [9.054, 6.03, 11.052], [7.622, 5.547, 17.698], [7.052, 1.896, 17.707], [10.111, 4.223, 12.716], [2.8, 6.95, 14.508], [7.76, 6.457, 16.202], [5.09, 4.583, 20.896], [0.526, 2.356, 19.304], [4.846, 9.572, 12.836], [3.666, 9.841, 19.066], [5.889, 0.527, 17.982], [6.318, 5.909, 15.112], [1.177, 6.658, 14.35], [7.465, 8.097, 16.242], [8.798, 1.474, 18.26], [8.972, 6.028, 15.096], [8.786, 1.086, 20.083], [3.052, 3.805, 17.041], [3.609, 8.89, 17.53], [1.772, 7.259, 21.558]]}, "run_times": ["melt and quench of 2 cells with the learned potential PET-MAD, 64 runs (172 atoms): 3,094 to 6,171 s each on 4 vCPUs (AMD EPYC, Intel Xeon).", "r²SCAN relaxation, 128 runs (172 atoms): 133 to 1,219 s each on 16 vCPUs (AMD EPYC, Intel Xeon).", "HSE06 single point, 4 runs (172 atoms): 680 to 1,584 s each on 16 vCPUs (AMD EPYC, Intel Xeon)."]}